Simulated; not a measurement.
{"formula": "Y2ZrZn", "space_group": "P4/mmm", "property": "magnetic ground state among collinear orders", "method": {"name": "r²SCAN", "program": "dft", "known_error": "On metals with no moment on V to Ni or in an f shell in our tests, it told rightly whether a magnet has a net moment or is an antiferromagnet in 4 of 7, gave moments to 7 of 18 that have no magnetic order, and made weak magnets' moments several times too large. Its competing phases and elements may have used any of our builds. Put on one zero, their energies agreed within 0.13 meV per atom in nine of ten, but about one magnetic run in fifty ended in another state."}, "notes": ["The moments are spins alone, and a site's is that within a sphere whose radius is about 0.4 of its atom's shortest bond.", "r²SCAN can give a metal moments that are too large, or that the real one lacks, and can choose the wrong order."], "caution": "Some of these results are doubtful; see the notes after them.", "structure": {"cell": {"a": 3.463, "c": 8.43}, "sites": [["Y", "2g", 0, 0, 0.2765], ["Zr", "1c", 0.5, 0.5, 0], ["Zn", "1d", 0.5, 0.5, 0.5]], "relaxed_in": "r²SCAN", "starting_structure": "a calculated one from the Alexandria database"}, "values": {"magnetic_order": "antiferromagnetic", "kind_of_order_is_decided_in_this_method": true, "net_moment_μB_per_formula_unit": 0.0, "site_moments_μB": {"Zr": [0.65, -0.65], "Zn": [0.03, -0.03]}, "list_of_orders": [{"order": "the ground state's order (spins opposed in all of the Zr–Zr pairs at 3.44 Å and none at 8.48 Å)", "energy_meV_per_magnetic_atom": -27}, {"order": "spins opposed in all of the Zr–Zr pairs at 3.44 Å and all at 8.48 Å", "energy_meV_per_magnetic_atom": -18.5}, {"order": "no moments", "energy_meV_per_magnetic_atom": 0}]}, "ground_state": {"method": "r²SCAN", "program": "dft", "energy_above_hull_meV_per_atom": 88}, "notes_on_the_results": {"notes": ["By their coarse meshes of k-points, the list's energies can be several meV off.", "Spins are opposed in all of the Zr–Zr pairs at 3.46 Å and in none at 4.90 Å. The spins form alternating (110) layers, 2.4 Å apart.", "This is the lowest state found from 11 collinear starts. The list's distances and energies, per Zr, are from rougher runs with fewer k-points, on the structure relaxed from parallel spins. With the two compared states relaxed and with the full k-points, this state lies 27 meV per Zr below the state without moments."]}}